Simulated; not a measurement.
{"formula": "YRh4B4", "space_group": "P4_2/n", "property": "Bader charges", "method": {"name": "r²SCAN, with Bader's analysis of the density", "program": "our DFT code", "known_error": "In our tests on over 100 crystals, our DFT code's and VASP's mean charges of an element differed by 0.01 e in the median, and by about 0.3 e at most, in perchlorates, where our DFT code's match a calculation with all the electrons."}, "notes": ["A Bader charge is not an oxidation state: in a salt it's usually smaller, and in an alloy it also counts how the atoms share the space.", "Our own script averages the atoms' charges, and gives any maximum of the density on a bond between two like atoms of a non-metal or metalloid to those atoms.", "Electrons between the atoms, as in an electride, count as an atom's unless the density has a maximum there."], "values": {"mean_charges_e": {"Y": 1.88, "Rh": -0.42, "B": -0.04}, "mean_basin_volumes_Å3": {"Y": 14.8, "Rh": 16.0, "B": 8.2}}, "structure": {"origin_choice": 2, "cell": {"a": 7.457, "c": 4.003}, "sites": [["Y", "2a", 0.25, 0.25, 0.25], ["Rh", "8g", 0.0938, 0.6386, 0.1387], ["B", "8g", 0.0381, 0.9116, 0.1408]], "relaxed_in": "r²SCAN", "starting_structure": "a calculated one from the Alexandria database"}, "ground_state": {"method": "r²SCAN", "program": "our DFT code", "energy_above_hull_meV_per_atom": 6, "magnetic_order": "none"}, "run_times": {"this_property": ["Our DFT code, r²SCAN single point with Bader charges (18 atoms, 400 k-points): 27 s on 16 vCPUs (Intel Xeon)."]}}